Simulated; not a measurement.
{"formula": "Ca3LaMn2Ir2O12", "space_group": "P1", "property": "band gap", "method": {"name": "HSE06, without phonons or spin–orbit coupling", "program": "dft", "known_error": "In our tests on 44 magnetic insulators of 3d metals, HSE06 missed the measured gap, mostly an edge of absorption, by 0.7 eV on average, and was usually too wide."}, "notes": ["The least direct gap is taken within one spin.", "HSE06's band edges were sought on its k-mesh, at points where the ground state's bands lie at or near their edges, and where its own levels pointed to a narrower gap. So a place that symmetry doesn't fix is usually taken from those bands, and is only rough.", "HSE06 with spin–orbit coupling isn't set up here for magnets.", "Spin–orbit coupling, which is left out, may change this gap.", "An atomic sphere holds only a third to three quarters of a 4d or 5d ion's spin.", "Coordinates of k are in the reciprocal axes of the conventional cell.", "The remaining notes are on the crystal's structure and ground state.", "The magnetic orders were compared without spin–orbit coupling, which is strong on Ir, and can change which is lowest.", "r²SCAN+U can choose the wrong magnetic order, or give one to a crystal that really has none."], "caution": "Some of these results are doubtful; see the notes after them.", "structure": {"cell": {"a": 5.449, "b": 5.614, "c": 7.624, "alpha": 90.3, "beta": 90.19, "gamma": 88.32}, "sites": [["Ca", "1a", 0, 0, 0], ["Ca", "1a", 0.0228, 0.1137, 0.4999], ["Ca", "1a", 0.4965, 0.6169, 0.5014], ["La", "1a", 0.5208, 0.513, 0.002], ["Mn", "1a", 0.0116, 0.5578, 0.7442], ["Mn", "1a", 0.5116, 0.0581, 0.2562], ["Ir", "1a", 0.0123, 0.5569, 0.2554], ["Ir", "1a", 0.5111, 0.059, 0.747], ["O", "1a", 0.0891, 0.5852, -0.0028], ["O", "1a", 0.2015, 0.8424, 0.3016], ["O", "1a", 0.2218, 0.867, 0.7043], ["O", "1a", 0.3184, 0.3543, 0.3005], ["O", "1a", 0.3131, 0.3628, 0.7043], ["O", "1a", 0.418, 0.0771, 1.0033], ["O", "1a", 0.6079, 0.0274, 0.4997], ["O", "1a", 0.7161, 0.7622, 0.792], ["O", "1a", 0.7136, 0.7671, 0.2082], ["O", "1a", 0.798, 0.2525, 0.8009], ["O", "1a", 0.8243, 0.2712, 0.2002], ["O", "1a", 0.9148, 0.5263, 0.5032]], "relaxed_in": "r²SCAN+U (U = 1.7 eV on Mn)", "starting_structure": "a calculated one from the Alexandria database"}, "values": {"band_gap_eV": 0.11, "gap_type": "indirect", "valence_top_at": "near k = (0.08, −0.42, 0.5)", "conduction_bottom_at": "zone-boundary point k = (0.5, 0, −0.5)", "least_direct_gap_eV": 0.23, "least_direct_gap_at": "zone-boundary point k = (0, 0.5, −0.5)", "band_gap_with_spin_orbit_eV": null, "sizes_of_the_largest_moments_within_atomic_spheres_μB": {"Mn": 3.33, "Ir": 0.8, "O": 0.15}}, "ground_state": {"method": "r²SCAN+U", "program": "dft", "energy_above_hull_meV_per_atom": 45, "band_gap_eV": 0.0, "band_gap_with_spin_orbit_eV": 0.0, "magnetic_order": "ferrimagnetic", "kind_of_order_is_decided_in_this_method": false}, "notes_on_the_results": {"notes": ["Both edges belong to the majority spin.", "HSE06 can hold up moments and open a false gap in a compound of a 4d or 5d metal that is really a metal, as many ruthenates and molybdates are.", "The remaining notes are on the crystal's structure and ground state.", "The crystal comes out as a metal with its U, which suits insulators: a U favours moments, and an order of charges or orbitals that would open a gap can be missed.", "Spin–orbit coupling takes the ground state's density of states at the Fermi level from 0.26 to 0.32 per eV per atom."]}, "run_times": {"this_property": ["HSE06 single point with band energies, 3 runs (20 atoms, 64 k-points, spin-polarised): from 5.1 min (bands at 11 k-points) to 6.0 min (bands at 7 k-points) on 16 vCPUs (AMD EPYC), summing to 17 min.", "PBEsol+U single point, 5 runs (20 atoms, 12 k-points, spin-polarised): 13 to 29 s each on 4 vCPUs (AMD EPYC), summing to 1.8 min.", "PBEsol+U search for the lowest filling of the orbitals (20 atoms, 12 k-points, spin-polarised, light settings): 2.9 min on 4 vCPUs (AMD EPYC).", "Together these used 4.9 vCPU-hours."]}}